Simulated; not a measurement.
{"film": "amorphous InGaZnO₄ of low density (5.53 g/cm³)", "defect": "an oxygen vacancy", "method": "Plane-wave PAW DFT in VASP 6.6.1, with the potentials In_d, Ga_d_GW, Zn, O and H, at 450 eV, in a periodic amorphous cell of about 72 metal atoms, made self-consistent at the one k-point (¼, ¼, ¼). Each run begins with a rough one in PBEsol, which in a charged cell gives a BRMIX warning, as it starts from neutral atoms. Every run is a single point at a structure that r²SCAN relaxed in our DFT code, in a cell that a learned potential had quenched. A defect's structure is a minimum from a search about one site. It needn't be the lowest there, nor its charge the stable one. The cell has one defect for about 100 O, and a uniform background cancels any charge. Its O are matched to the perfect film's by the least movement, which also names any vacant site, and a distance from the defect is from the nearest of that site and its H. r²SCAN and LAK are meta-GGAs, and HSE06 is a screened hybrid. A hyperfine coupling, as ESR or ENDOR sees it, is between the cell's one unpaired electron and a nucleus, with the atoms at rest, scalar relativity and no spin–orbit coupling. It has an isotropic (Fermi contact) part and a dipolar one, and its principal values include both. The core's polarisation is included for O, and left out for the metals. The nuclear g-factors are 5.586 for ¹H, −0.758 for ¹⁷O, 1.231 for ¹¹⁵In, 1.344 for ⁶⁹Ga and 0.350 for ⁶⁷Zn, from PySCF's table. An atom's spin is that within its own sphere, so the atoms' spins add up to less than one, and H's small sphere holds only about 37% of a neutral H atom's. The spread is the share of the atoms over which the spin lies, by the participation ratio of their spins' sizes. The pattern's standard deviation is that in field of all the ESR lines together, resolved splittings included, from the couplings of all the cell's In, Ga and H, taken as those isotopes, over all directions, at a g of 2 and in a much greater field. It isn't one line's width, and where one nucleus gives most of it, ESR may see separate lines. In, Ga and Zn count as bonded to O within 2.65, 2.35 and 2.5 Å, and to H within 2.45, 2.2 and 2.25, and H to O within 1.3.", "film's_making": "The film is modelled by 8 cubic, periodic and stoichiometric cells of 168 atoms, with no surface and no hydrogen of their own. A learned potential cooled each from a melt, at 10 K/ps from 1,900 to 700 K, in a swollen box that it then released, which left it less dense, with wider voids. r²SCAN relaxed the cells to zero pressure, though a cube keeps a shear stress of about 1 GPa, and aged them: it put a vacancy (neutral, and +2) or a proton at each O, or a hydride beside each metal atom, relaxed, undid that and relaxed again, and kept any form that was over 0.04 eV lower with no O–O or metal–metal bond. A wider search can still find lower ones. A sputtered or ALD film isn't made so, and its structure may differ.", "known_errors": "Such a form is almost never the stable one, and many sites have none. Of about 2,100, 99% lay over the mean of the two neighbouring charges in HSE06, and a neutral H atom by 1.7 to 3.2 eV. In eight small radicals in r²SCAN, each element's largest principal values were on average within 3% of those of PySCF with all electrons. In another, whose spin lies in a p orbital of O, r²SCAN's isotropic part there was 50% too large, and HSE06's 4%. At a Zn with spin in its d shell, the core's term that is left out can exceed the isotropic coupling. In six defects' cells in r²SCAN, four k-points moved the largest isotropic coupling by at most 3%, though in three the gap closed, so a larger cell, which wasn't tried, might not hold the electron so. LAK's and HSE06's values are at r²SCAN's structure, and would differ at their own. No second code has repeated a film.", "lab_check": "Against the largest principal values at ten nuclei, of interstitial Zn in ZnSe, H in CaF₂, muonium in MgO and the radicals ZnH, GaO and InO, HSE06's median miss was 5%, with eight within 30%, which passes our bars of 15% and three quarters. r²SCAN's was 5%, and LAK's 6%. But the only Ga and In among them, in GaO and InO, were 46 and 68% too small in HSE06, 30 and 44% in r²SCAN, and 10 and 12% in LAK. We found no measured coupling of a vacancy, or in a film.", "series": "Hyperfine couplings: oxygen vacancies in amorphous InGaZnO₄ of low density (5.53 g/cm³)", "cell": {"name": "cell 5, site 101", "atoms_with_no_defect": "In24 Ga24 Zn24 O96", "side_Å": 13.09, "film's_density_g/cm³": 5.53}, "charge": "+1", "metals_about_the_vacant_site_in_the_perfect_film": "In2Ga", "atoms_within_4_Å_of_the_defect_or_described_below,_by_their_numbers_in_this_cell,_xyz_in_Å": "the vacant site: 0.00 0.00 0.00; Ga 46: 0.09 1.02 -0.85; O 72: 1.77 0.32 -0.51; In 14: -1.44 -1.17 0.55; O 128: -0.43 0.57 -2.52; In 6: 2.05 -1.71 -0.09; O 114: 0.48 -2.53 1.07; O 157: 0.19 2.77 -0.40; O 110: -0.94 -0.65 2.57; O 113: -1.49 -2.26 -1.56; Ga 26: 0.54 -1.66 2.79; O 111: -1.89 2.20 1.58; O 146: -3.36 -0.52 0.15; O 82: 1.52 -2.42 -1.91; O 164: 2.07 -0.63 2.75; Zn 62: -1.29 1.21 3.14; Ga 41: -0.14 -2.27 -2.82; O 103: -2.44 2.44 -1.23; In 3: 3.10 1.90 -0.53; Ga 36: -1.59 3.38 0.24; Zn 71: 1.87 1.32 3.01; O 131: 2.40 2.57 1.59; Zn 51: -3.73 1.23 -0.40; Zn 65: -2.12 1.40 -3.05; In 23: -4.61 -2.14 0.74", "about_this_form": ["The perfect film here is a lower form of the cell, to which the search for this defect led."], "electrons": "one more than O²⁻, OH⁻, H⁻ and H₂ need", "spin's_spread": {"r²SCAN": 0.056, "LAK": 0.055, "HSE06": 0.048}, "atom_with_the_most_spin_in_its_sphere": {"r²SCAN": "In 14", "LAK": "In 14", "HSE06": "In 14"}, "nuclei,_which_are_any_H_and_the_atoms_with_the_most_spin_or_contact_density": [{"nucleus": "¹¹⁵In of atom 14", "neighbours": "O at 2.06, 2.15, 2.15, 2.38 and 2.40 Å; nearest metal Ga at 3.01 Å", "from_the_defect_Å": 1.93, "in_the_perfect_film": "O at 2.04, 2.06, 2.13, 2.28, 2.30 and 2.44 Å; nearest metal Ga at 3.00 Å", "moved_from_there_Å": 0.12, "spin_in_s,_p_and_d": {"r²SCAN": "0.061 0.058 0.014", "LAK": "0.064 0.064 0.012", "HSE06": "0.073 0.061 0.015"}, "isotropic_coupling_MHz": {"r²SCAN": 1817, "LAK": 1779, "HSE06": 2010}, "principal_values_MHz": {"r²SCAN": [1748, 1752, 1952], "LAK": [1704, 1707, 1924], "HSE06": [1935, 1936, 2160]}}, {"nucleus": "⁶⁹Ga of atom 46", "neighbours": "O at 1.80, 1.81 and 1.85 Å; nearest metal In at 3.01 Å", "from_the_defect_Å": 1.34, "in_the_perfect_film": "O at 1.80, 1.80, 1.86 and 1.87 Å; nearest metal In at 3.00 Å", "moved_from_there_Å": 0.58, "spin_in_s,_p_and_d": {"r²SCAN": "0.045 0.073 0.014", "LAK": "0.046 0.074 0.014", "HSE06": "0.046 0.077 0.015"}, "isotropic_coupling_MHz": {"r²SCAN": 838, "LAK": 859, "HSE06": 847}, "principal_values_MHz": {"r²SCAN": [785, 789, 941], "LAK": [801, 804, 972], "HSE06": [792, 795, 954]}}, {"nucleus": "¹⁷O of atom 146", "neighbours_(and_how_many_O_each_metal_has)": "Zn at 1.88 Å (4 O), In at 2.06 Å (5 O), In at 2.13 Å (6 O)", "from_the_defect_Å": 3.4, "in_the_perfect_film": "Zn at 1.86 Å (4 O), In at 2.06 Å (6 O), In at 2.12 Å (6 O)", "moved_from_there_Å": 0.15, "spin_in_s,_p_and_d": {"r²SCAN": "0.004 0.051 0.000", "LAK": "0.004 0.052 0.000", "HSE06": "0.004 0.050 0.000"}, "isotropic_coupling_MHz": {"r²SCAN": -30.3, "LAK": -31.5, "HSE06": -30.5}, "principal_values_MHz": {"r²SCAN": [-20.4, -20.5, -49.9], "LAK": [-22.0, -22.1, -50.3], "HSE06": [-20.5, -20.7, -50.4]}}, {"nucleus": "¹⁷O of atom 110", "neighbours_(and_how_many_O_each_metal_has)": "Ga at 1.81 Å (4 O), Zn at 1.97 Å (4 O), In at 2.15 Å (5 O)", "from_the_defect_Å": 2.81, "in_the_perfect_film": "Ga at 1.85 Å (4 O), Zn at 2.02 Å (4 O), In at 2.28 Å (6 O), In at 2.39 Å (5 O)", "moved_from_there_Å": 0.34, "spin_in_s,_p_and_d": {"r²SCAN": "0.003 0.052 0.000", "LAK": "0.003 0.052 0.000", "HSE06": "0.003 0.051 0.000"}, "isotropic_coupling_MHz": {"r²SCAN": -26.2, "LAK": -28.1, "HSE06": -26.8}, "principal_values_MHz": {"r²SCAN": [-16.0, -16.1, -46.6], "LAK": [-18.3, -18.7, -47.3], "HSE06": [-16.5, -16.5, -47.4]}}, {"nucleus": "¹¹⁵In of atom 3", "neighbours": "O at 2.04, 2.04, 2.07, 2.25 and 2.33 Å; nearest metal In at 3.08 Å", "from_the_defect_Å": 3.67, "in_the_perfect_film": "O at 2.01, 2.02, 2.03, 2.23 and 2.48 Å; nearest metal Ga at 3.12 Å", "moved_from_there_Å": 0.4, "spin_in_s,_p_and_d": {"r²SCAN": "0.005 0.003 0.001", "LAK": "0.005 0.003 0.001", "HSE06": "0.005 0.003 0.001"}, "isotropic_coupling_MHz": {"r²SCAN": 148, "LAK": 126, "HSE06": 129}, "principal_values_MHz": {"r²SCAN": [144, 145, 154], "LAK": [123, 123, 133], "HSE06": [125, 125, 136]}}, {"nucleus": "¹¹⁵In of atom 23", "neighbours": "O at 2.09, 2.13, 2.18, 2.21, 2.26 and 2.34 Å; nearest metal Zn at 2.93 Å", "from_the_defect_Å": 5.14, "in_the_perfect_film": "O at 2.07, 2.12, 2.19, 2.21, 2.24 and 2.36 Å; nearest metal Zn at 2.93 Å", "moved_from_there_Å": 0.09, "spin_in_s,_p_and_d": {"r²SCAN": "0.002 0.001 0.001", "LAK": "0.002 0.001 0.001", "HSE06": "0.002 0.001 0.001"}, "isotropic_coupling_MHz": {"r²SCAN": 63.3, "LAK": 50.6, "HSE06": 54.3}, "principal_values_MHz": {"r²SCAN": [61.6, 62.0, 66.4], "LAK": [48.8, 49.2, 53.9], "HSE06": [52.6, 52.9, 57.4]}}], "ESR_pattern's_standard_deviation_mT": {"whole": {"r²SCAN": 190.6, "LAK": 186.6, "HSE06": 209.9}, "without_the_nucleus_that_adds_most": {"r²SCAN": 38.1, "LAK": 37.5, "HSE06": 37.2}}, "run_times": ["r²SCAN single point with spin, and hyperfine couplings, in VASP (167 atoms): 2,087 s on 16 vCPUs (AMD EPYC).", "LAK single point with spin, and hyperfine couplings, in VASP (167 atoms): 4,181 s on 16 vCPUs (AMD EPYC).", "HSE06 single point with spin, and hyperfine couplings, in VASP (167 atoms): 2,849 s on 32 vCPUs (AMD EPYC)."]}